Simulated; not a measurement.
{"series": "C (between the sites) paired with another guest in Mo", "what_changes": "the other guest", "about": "These values are gathered from the members' own records, and the series may have further members that aren't given here. A pair of members is compared in the methods that have both. The methods disagree on it if two put it in opposite orders, each by more than any stated margin, and it's otherwise too close to tell if one is within that margin. Signs are counted likewise. A percentage is null where the mean size is within the margin. Agreement between methods doesn't show that they're right.", "quantities": [{"quantity": "the greatest binding energy among the forms calculated, positive where the two attract, in eV", "methods_and_checks": ["Plane-wave PAW DFT in VASP 6.6.1, at 0 K and with no zero-point energy, in one periodic supercell of the ideal crystal. The learned potential PET-MAD proposed starts, and r²SCAN relaxed them. PBEsol and RPBE are single points on those structures, scaled to each one's own volume, and might themselves prefer others. All three share r²SCAN's corrections for a denser k-mesh and for elastic images. Against five measured pairs of substitutional metals in Cu and Ag, r²SCAN's mean error is 0.03 eV (29%), and it missed our mark on their differences, so close members may be out of order. It binds six measured pairs with interstitial guests in Nb and Ta 8 to 80% too weakly, which met our mark for two interstitials, and missed it for an interstitial with a substitutional guest. Compounds haven't been checked. In three tests in Al and Cu, a larger cell moved r²SCAN's values by 0.001 to 0.08 eV (2 to 60%)."], "members": [{"member": "Al (in place of Mo)", "note": "r²SCAN's are 1.90 Å apart. Its own record lists doubts.", "r²SCAN": 0.456, "PBEsol": 0.405, "RPBE": 0.347}, {"member": "B (between the sites)", "note": "r²SCAN's are 2.87 Å apart. Its own record lists doubts.", "r²SCAN": 0.405, "PBEsol": 0.417, "RPBE": 0.37}, {"member": "C (between the sites)", "note": "r²SCAN's are 2.86 Å apart. Its own record lists doubts.", "r²SCAN": 0.365, "PBEsol": 0.374, "RPBE": 0.326}, {"member": "Cl (in place of Mo)", "note": "r²SCAN's are 2.39 Å apart. Its own record lists doubts.", "r²SCAN": 0.904, "PBEsol": 0.855, "RPBE": 0.708}, {"member": "Cu (in place of Mo)", "note": "r²SCAN's are 1.89 Å apart. Its own record lists doubts.", "r²SCAN": 0.811, "PBEsol": 0.807, "RPBE": 0.629}, {"member": "F (off-centre in a vacancy of Mo)", "note": "r²SCAN's are 2.51 Å apart. Its own record lists doubts.", "r²SCAN": 1.535, "PBEsol": 1.536, "RPBE": 1.336}, {"member": "H (between the sites)", "note": "r²SCAN's are 3.92 Å apart. Its own record lists doubts.", "r²SCAN": 0.098, "PBEsol": 0.102, "RPBE": 0.098}, {"member": "Mg (in place of Mo)", "note": "r²SCAN's are 1.97 Å apart. Its own record lists doubts.", "r²SCAN": 0.277, "PBEsol": 0.232, "RPBE": 0.219}, {"member": "Mn (in place of Mo)", "note": "r²SCAN's are 1.85 Å apart. Its own record lists doubts.", "r²SCAN": 0.744, "PBEsol": 1.028, "RPBE": 0.79}, {"member": "N (between the sites)", "note": "r²SCAN's are 3.66 Å apart. Its own record lists doubts.", "r²SCAN": 0.374, "PBEsol": 0.373, "RPBE": 0.343}, {"member": "Ni (in place of Mo)", "note": "r²SCAN's are 1.83 Å apart. Its own record lists doubts.", "r²SCAN": 1.166, "PBEsol": 1.162, "RPBE": 0.972}, {"member": "O (between the sites)", "note": "r²SCAN's are 2.90 Å apart. Its own record lists doubts.", "r²SCAN": 0.466, "PBEsol": 0.478, "RPBE": 0.428}, {"member": "P (in place of Mo)", "note": "r²SCAN's are 1.76 Å apart. Its own record lists doubts.", "r²SCAN": 0.909, "PBEsol": 0.885, "RPBE": 0.801}, {"member": "Ru (in place of Mo)", "note": "r²SCAN's are 1.92 Å apart. Its own record lists doubts.", "r²SCAN": 0.482, "PBEsol": 0.477, "RPBE": 0.422}, {"member": "S (in place of Mo)", "note": "r²SCAN's are 1.77 Å apart. Its own record lists doubts.", "r²SCAN": 0.941, "PBEsol": 0.971, "RPBE": 0.787}, {"member": "Si (in place of Mo)", "note": "r²SCAN's are 1.82 Å apart. Its own record lists doubts.", "r²SCAN": 0.668, "PBEsol": 0.638, "RPBE": 0.575}, {"member": "Ta (in place of Mo)", "note": "r²SCAN's are 2.22 Å apart.", "r²SCAN": 0.163, "PBEsol": 0.141, "RPBE": 0.145}, {"member": "Ti (in place of Mo)", "note": "r²SCAN's are 1.93 Å apart. Its own record lists doubts.", "r²SCAN": 0.308, "PBEsol": 0.272, "RPBE": 0.222}, {"member": "W (in place of Mo)", "note": "r²SCAN's are 4.84 Å apart.", "r²SCAN": 0.016, "PBEsol": 0.01, "RPBE": 0.013}], "agreement": {"margin": 0.02, "all methods": {"on_each_member's_sign": {"agree": 18, "disagree": 0, "too_close_to_tell": 1}, "on_each_pair's_order": {"agree": 159, "disagree": 5, "too_close_to_tell": 7}}, "PBEsol against r²SCAN": {"on_each_member's_sign": {"agree": 18, "disagree": 0, "too_close_to_tell": 1}, "on_each_pair's_order": {"agree": 162, "disagree": 4, "too_close_to_tell": 5}, "mean_difference": 0.00395, "mean_absolute_difference_as_percent_of_the_mean_size": 5.7, "mean_absolute_difference_in_changes_between_members_as_percent_of_their_mean_size": 12.5}, "RPBE against r²SCAN": {"on_each_member's_sign": {"agree": 18, "disagree": 0, "too_close_to_tell": 1}, "on_each_pair's_order": {"agree": 159, "disagree": 3, "too_close_to_tell": 9}, "mean_difference": -0.0819, "mean_absolute_difference_as_percent_of_the_mean_size": 14.9, "mean_absolute_difference_in_changes_between_members_as_percent_of_their_mean_size": 19.4}}}, {"quantity": "the binding energy of the closest form calculated (r²SCAN's lowest of any within 0.15 Å of the least distance), positive where the two attract, in eV", "methods_and_checks": ["Plane-wave PAW DFT in VASP 6.6.1, at 0 K and with no zero-point energy, in one periodic supercell of the ideal crystal. The learned potential PET-MAD proposed starts, and r²SCAN relaxed them. PBEsol and RPBE are single points on those structures, scaled to each one's own volume, and might themselves prefer others. All three share r²SCAN's corrections for a denser k-mesh and for elastic images. Against five measured pairs of substitutional metals in Cu and Ag, r²SCAN's mean error is 0.03 eV (29%), and it missed our mark on their differences, so close members may be out of order. It binds six measured pairs with interstitial guests in Nb and Ta 8 to 80% too weakly, which met our mark for two interstitials, and missed it for an interstitial with a substitutional guest. Compounds haven't been checked. In three tests in Al and Cu, a larger cell moved r²SCAN's values by 0.001 to 0.08 eV (2 to 60%)."], "members": [{"member": "Al (in place of Mo)", "note": "r²SCAN's are 1.90 Å apart. Its own record lists doubts.", "r²SCAN": 0.456, "PBEsol": 0.405, "RPBE": 0.347}, {"member": "B (between the sites)", "note": "r²SCAN's are 1.64 Å apart. Its own record lists doubts.", "r²SCAN": -0.124, "PBEsol": 0.0, "RPBE": -0.129}, {"member": "C (between the sites)", "note": "r²SCAN's are 1.48 Å apart. Its own record lists doubts.", "r²SCAN": -1.724, "PBEsol": -1.753, "RPBE": -1.695}, {"member": "Cl (in place of Mo)", "note": "r²SCAN's are 2.39 Å apart. Its own record lists doubts.", "r²SCAN": 0.904, "PBEsol": 0.855, "RPBE": 0.708}, {"member": "Cu (in place of Mo)", "note": "r²SCAN's are 1.89 Å apart. Its own record lists doubts.", "r²SCAN": 0.811, "PBEsol": 0.807, "RPBE": 0.629}, {"member": "F (off-centre in a vacancy of Mo)", "note": "r²SCAN's are 2.32 Å apart. Its own record lists doubts.", "r²SCAN": 0.774, "PBEsol": 0.791, "RPBE": 0.638}, {"member": "H (between the sites)", "note": "r²SCAN's are 2.05 Å apart. Its own record lists doubts.", "r²SCAN": -0.329, "PBEsol": -0.285, "RPBE": -0.301}, {"member": "Mg (in place of Mo)", "note": "r²SCAN's are 1.97 Å apart. Its own record lists doubts.", "r²SCAN": 0.277, "PBEsol": 0.188, "RPBE": 0.13}, {"member": "Mn (in place of Mo)", "note": "r²SCAN's are 1.85 Å apart. Its own record lists doubts.", "r²SCAN": 0.744, "PBEsol": 1.028, "RPBE": 0.79}, {"member": "N (between the sites)", "note": "r²SCAN's are 2.51 Å apart. Its own record lists doubts.", "r²SCAN": -0.619, "PBEsol": -0.601, "RPBE": -0.591}, {"member": "Ni (in place of Mo)", "note": "r²SCAN's are 1.83 Å apart. Its own record lists doubts.", "r²SCAN": 1.166, "PBEsol": 1.162, "RPBE": 0.972}, {"member": "O (between the sites)", "note": "r²SCAN's are 2.64 Å apart. Its own record lists doubts.", "r²SCAN": 0.393, "PBEsol": 0.376, "RPBE": 0.388}, {"member": "P (in place of Mo)", "note": "r²SCAN's are 1.76 Å apart. Its own record lists doubts.", "r²SCAN": 0.909, "PBEsol": 0.885, "RPBE": 0.801}, {"member": "Ru (in place of Mo)", "note": "r²SCAN's are 1.92 Å apart. Its own record lists doubts.", "r²SCAN": 0.482, "PBEsol": 0.477, "RPBE": 0.422}, {"member": "S (in place of Mo)", "note": "r²SCAN's are 1.77 Å apart. Its own record lists doubts.", "r²SCAN": 0.941, "PBEsol": 0.971, "RPBE": 0.787}, {"member": "Si (in place of Mo)", "note": "r²SCAN's are 1.82 Å apart. Its own record lists doubts.", "r²SCAN": 0.668, "PBEsol": 0.638, "RPBE": 0.575}, {"member": "Ta (in place of Mo)", "note": "r²SCAN's are 1.99 Å apart.", "r²SCAN": -0.239, "PBEsol": -0.289, "RPBE": -0.266}, {"member": "Ti (in place of Mo)", "note": "r²SCAN's are 1.93 Å apart. Its own record lists doubts.", "r²SCAN": 0.308, "PBEsol": 0.272, "RPBE": 0.222}, {"member": "W (in place of Mo)", "note": "r²SCAN's are 1.96 Å apart.", "r²SCAN": -0.067, "PBEsol": -0.096, "RPBE": -0.079}], "agreement": {"margin": 0.02, "all methods": {"on_each_member's_sign": {"agree": 18, "disagree": 0, "too_close_to_tell": 1}, "on_each_pair's_order": {"agree": 160, "disagree": 7, "too_close_to_tell": 4}}, "PBEsol against r²SCAN": {"on_each_member's_sign": {"agree": 18, "disagree": 0, "too_close_to_tell": 1}, "on_each_pair's_order": {"agree": 162, "disagree": 6, "too_close_to_tell": 3}, "mean_difference": 0.00526, "mean_absolute_difference_as_percent_of_the_mean_size": 7.8, "mean_absolute_difference_in_changes_between_members_as_percent_of_their_mean_size": 10.1}, "RPBE against r²SCAN": {"on_each_member's_sign": {"agree": 19, "disagree": 0}, "on_each_pair's_order": {"agree": 162, "disagree": 4, "too_close_to_tell": 5}, "mean_difference": -0.0728, "mean_absolute_difference_as_percent_of_the_mean_size": 13.8, "mean_absolute_difference_in_changes_between_members_as_percent_of_their_mean_size": 12.8}}}]}